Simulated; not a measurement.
{"formula": "Bi4Te3Se3", "space_group": "Cm", "property": "relaxed structure and formation energy", "method": {"name": "r²SCAN+rVV10", "program": "dft", "known_error": "On layered crystals in our tests, it missed measured formation enthalpies by 0.08 eV per atom and volumes by 1.9% on average. Its competing phases and elements may have used any of our builds. Put on one zero, their energies agreed within 0.13 meV per atom in nine of ten, but about one magnetic run in fifty ended in another state."}, "notes": ["A learned potential took the relaxation's first steps, and DFT finished it. No distortion of lower symmetry was looked for, except any that an order of spins or orbitals brings, so the crystal may be unstable against one.", "The values with spin–orbit coupling rest on a further run, with no atom moved. All the others leave it out. In our tests on four compounds of Pb, formation energies lay 0.12 eV per atom below measured enthalpies on average without the coupling, and 0.03 below with it.", "The hull is built from a list of measured and predicted phases of these elements, in the same method. Most of those were relaxed by a learned potential and then loosely by DFT, which in a few left the potential's cell as it was.", "Without spin–orbit coupling, which lowers free atoms of Tl, Pb, Bi and Po, the cohesive energy is too high.", "A label such as Bi1 counts that element's sites, in the structure's order.", "The formation energy is relative to rhombohedral Bi, trigonal Te and trigonal Se.", "Its two gaps alone don't show whether spin–orbit coupling has inverted the bands.", "Without spin–orbit coupling, the gap in r²SCAN+rVV10 of a compound of Pb, Bi or Po can be far wider than the real one, as it is in PbTe and Bi₂Te₃.", "With spin–orbit coupling a gap in r²SCAN+rVV10 is usually too narrow, unless the bands are inverted, so it needn't be nearer the real one than the gap without."], "caution": "Some of these results are doubtful; see the notes after them.", "structure": {"cell": {"a": 20.549, "b": 4.264, "c": 7.378, "beta": 96.98}, "sites": [["Bi", "2a", 0, 0, 0], ["Bi", "2a", 0.1828, 0, 0.3901], ["Bi", "2a", 0.4979, 0, 0.4997], ["Bi", "2a", 0.6821, 0, 0.8997], ["Te", "2a", 0.4124, 0, 0.8071], ["Te", "2a", 0.7687, 0, 0.5904], ["Te", "2a", 0.9117, 0, 0.3011], ["Se", "2a", 0.092, 0, 0.6976], ["Se", "2a", 0.2568, 0, 0.0873], ["Se", "2a", 0.5904, 0, 0.1982]], "relaxed_in": "r²SCAN+rVV10", "before_relaxation": {"source": "a calculated one from the Alexandria database", "space_group": "Cm", "cell": {"a": 21.216, "b": 4.306, "c": 7.461, "beta": 96.88}, "sites": [["Bi", "2a", 0, 0, 0], ["Bi", "2a", 0.1792, 0, 0.3893], ["Bi", "2a", 0.4993, 0, 0.5004], ["Bi", "2a", 0.6779, 0, 0.898], ["Te", "2a", 0.4147, 0, 0.8052], ["Te", "2a", 0.7634, 0, 0.5893], ["Te", "2a", 0.9148, 0, 0.3037], ["Se", "2a", 0.0901, 0, 0.6975], ["Se", "2a", 0.2506, 0, 0.0857], ["Se", "2a", 0.5887, 0, 0.1972]]}}, "values": {"formation_energy_eV_per_atom": -0.366, "energy_above_hull_meV_per_atom": 1, "cohesive_energy_eV_per_atom": 2.95, "band_gap_eV": 0.48, "gap_is_direct": true, "least_direct_gap_eV": 0.48, "density_g_per_cm3": 7.53, "volume_Å3_per_atom": 32.09, "magnetic_order": "none", "formation_energy_with_spin_orbit_eV_per_atom": -0.278, "band_gap_with_spin_orbit_eV": 0.18, "least_direct_gap_with_spin_orbit_eV": 0.22, "dimensions_of_bonding": 2, "is_polar": true, "nearest_neighbours_Å": {"Bi–Se": 2.85, "Bi–Te": 3.03}, "neighbours": {"Bi1 and Bi3": "3 Te at 3.03 Å and 3 Se at 3.08 to 3.12 Å [BiTe₃Se₃ octahedron, angles 86 to 92°]", "Bi2": "4 Se (1 at 2.85, 2 at 3.08 and 1 at 3.11 Å) and 2 Te at 3.04 Å [BiSe₄Te₂ octahedron]", "Bi4": "5 Se (2 at 2.88, 1 at 3.07 and 2 at 3.09 Å) and 1 Te at 3.06 Å [BiSe₅Te octahedron, angles 87 to 95°]", "Te1, Te2 and Te3": "3 Bi at 3.03 to 3.06 Å", "Se1 and Se3": "6 Bi at 3.07 to 3.12 Å", "Se2": "3 Bi (1 at 2.85 and 2 at 2.88 Å)"}, "lowest_mixture_of_other_formulas": [{"formula": "Bi2Te2Se", "space_group": "R-3m", "share_of_atoms": 0.75, "formation_energy_eV_per_atom": -0.343, "structure_is_from": "the Materials Project"}, {"formula": "Bi2Se3", "space_group": "R-3m", "share_of_atoms": 0.25, "formation_energy_eV_per_atom": -0.439, "structure_is_from": "the Materials Project"}], "energy_above_that_mixture_meV_per_atom": 1}, "notes_on_the_results": {"notes": ["With a gap as narrow as this crystal's, r²SCAN+rVV10 can put the wrong valley lowest, as it does in Ge.", "Through their 3 Te and 3 Se, Bi1 and Bi3 each share edges with 9 Bi, and corners with 3 Bi (Bi–Se–Bi 178 to 180°). Through its 2 Te and 4 Se, Bi2 shares edges with 9 Bi, and corners with 3 Bi (Bi–Se–Bi 179°). Through its 1 Te and 5 Se, Bi4 shares edges with 9 Bi, and corners with 3 Bi (Bi–Se–Bi 178 to 180°).", "The strongest bonds, judged by their lengths, form layers, and the shortest contact between those is Te–Te at 3.83 Å.", "Another structure of this formula, one from the Materials Project in space group R3m, is level with the crystal, and has nearly the same volume.", "No moments survive from a start with parallel spins.", "The band gap is direct, at Γ."]}, "run_times": {"relaxation_and_ground_state": ["The learned potential PET-MAD, first guess at the structure, which DFT may not use (10 atoms): 13 s on 4 vCPUs (AMD EPYC).", "r²SCAN+rVV10 single point, 2 runs (10 atoms, 36 k-points): 12 s and 22 s (spin-polarised) on 4 vCPUs (AMD EPYC).", "r²SCAN+rVV10 relaxation, 2 runs (10 atoms): 13 s (60 k-points, 7 steps) and 17 s (135 k-points, 4 steps) on 16 vCPUs (AMD EPYC).", "r²SCAN+rVV10 single point with band energies (10 atoms, 100 k-points, bands at 127 k-points): 24 s on 16 vCPUs (AMD EPYC).", "r²SCAN+rVV10 single point with band energies (10 atoms, 100 k-points, bands at 5 k-points): 18 s on 4 vCPUs (AMD EPYC).", "r²SCAN+rVV10+SOC single point with band energies, 2 runs (10 atoms, 36 k-points): 18 s (bands at 11 k-points) and 21 s (with a search for the band edges over many further k-points) on 16 vCPUs (AMD EPYC).", "Together these used 29 vCPU-minutes."]}}